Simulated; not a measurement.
{"formula": "Sr2Fe(CN)2", "space_group": "Ibam", "property": "refractive index and optical absorption", "method": {"name": "r²SCAN by independent particles, moved to HSE06's gap, without excitons, local fields, phonons or spin–orbit coupling", "program": "dft", "known_error": "In our tests on 54 crystals with direct gaps over 1.2 eV, it missed the refractive index measured below the gap by 3% on average, while Abbe numbers were about a quarter too high, and absorption near the edge was often only half the measured."}, "notes": ["The onsets share the error of HSE06's gap. In our tests on eight compounds of Cr, Fe, Co or Ni without moments, HSE06's gap was always wider than the measured one, by 0.5 to 2.3 eV, about as much as it lay above plain r²SCAN's.", "Coordinates of k are in the reciprocal axes of the conventional cell.", "The remaining notes are on the crystal's structure and ground state.", "r²SCAN puts the magnetic metals Cr, Fe and Co too low in energy beside many of their compounds, so this crystal's energy above the hull may be too high."], "caution": "Some of these results are doubtful; see the notes after them.", "structure": {"cell": {"a": 7.563, "b": 10.379, "c": 5.093}, "sites": [["Sr", "8j", 0.1563, 0.35, 0], ["Fe", "4a", 0, 0, 0.25], ["C", "8j", 0.1577, 0.0717, 0], ["N", "8j", 0.1831, 0.6203, 0]], "relaxed_in": "r²SCAN", "starting_structure": "a calculated one, made by putting other elements into a structure from the Materials Project or the Crystallography Open Database and relaxing it with the learned potential PET-OMat"}, "values": {"refractive_index_at_long_wavelengths": 3.11, "electronic_permittivity": 9.7, "refractive_index_at_589_nm": 3.74, "refractive_index_at_589_nm_by_polarisation": {"along a": 4.01, "along b": 2.93, "along c": 4.38}, "birefringence_at_long_wavelengths": 0.732, "birefringence_at_589_nm": 1.453, "abbe_number": null, "onset_of_direct_absorption_at_1_per_μm_eV": 1.63, "onset_above_band_gap_eV": 0.17, "onset_of_direct_absorption_at_10_per_μm_eV": 1.74, "direct_absorption_at_589_nm_per_μm": 48, "efficiency_of_an_ideal_solar_cell_0.5_μm_thick_by_direct_absorption_percent": 26.3}, "ground_state": {"method": "r²SCAN", "program": "dft", "energy_above_hull_meV_per_atom": 8, "magnetic_order": "none"}, "notes_on_the_results": {"notes": ["Every transition is moved up by 0.51 eV, which makes the least direct gap 1.61 eV, as in HSE06. The band gap in HSE06 is 1.46 eV, and without phonons nothing is absorbed between the two.", "The transition across r²SCAN's least direct gap, at a point near k = (0, 0, 0.54), is forbidden or nearly so: its Kane energy 2|p|²/m is under 0.01 eV. The first transition at that point whose mean Kane energy is 1 eV or more lies 1.62 eV higher.", "Some polarisation reaches 1 per μm at 1.62 eV, and at 1.73 eV all of them do, a spread of 0.10 eV. By axis, it is first reached at 1.73 eV along a, 1.63 eV along b and 1.62 eV along c.", "Up to 9 eV, the mean ε₂, smoothed by 0.1 eV, has peaks of 14 at 2.1 eV, 11 at 2.7 eV, 11 at 3.4 eV and 3.3 at 8.1 eV.", "Light of 589 nm lies above the direct gap, so the index there is the real part of a complex one, which we haven't tested and which can change fast with the wavelength. The mean index doesn't rise from 656 nm to 486, where it is 4.35 and 3.27, so it has no Abbe number.", "Sunlight (AM1.5G) offers 30.4 mA/cm² above the band gap of 1.46 eV, of which a film 500 nm thick on a mirror, with no reflection at its front, absorbs 24.7 by direct transitions. With only the radiative loss of a perfect absorber with that gap, a film's efficiency would be 26.3%.", "If this gap lies between the filled and the empty d levels of Fe, HSE06 may overstate it, since in pyrite it sets such levels over 1 eV farther apart than GW does (Zhang and Jiang, 2021, Front. Chem. 9, 747972). The onsets would then be too high, and the index too low.", "The remaining notes are on the crystal's structure and ground state.", "At its size, the gap in r²SCAN is typically 20 to 40% too narrow, by our tests, and can be under half the real one."]}, "run_times": {"this_property": ["HSE06 single point with band energies (14 atoms, 108 k-points, bands at 7 k-points): 33 s on 16 vCPUs (AMD EPYC).", "r²SCAN single point with independent-particle optics (14 atoms, 192 k-points, 96-point k-mesh for the optics, 127 bands, k·p interpolation between the k-points): 73 s on 4 vCPUs (AMD EPYC).", "r²SCAN single point with independent-particle optics (14 atoms, 192 k-points, 1 k-point for the optics, 49 empty bands): 23 s on 4 vCPUs (AMD EPYC).", "Together these used 15 vCPU-minutes."]}}